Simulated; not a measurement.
{"formula": "Sc2MgZrRh4", "space_group": "R-3m", "property": "electric field gradients and quadrupole couplings", "method": {"name": "r²SCAN", "program": "dft", "known_error": "In our tests on 74 crystals, 83 quadrupole couplings of various elements lay typically 10% from the measured ones, and within 25% four times in five, though small ones can be far off."}, "notes": ["The gradients are for atoms at rest. Vzz is the tensor's principal value of largest size. A coupling is the size of eQVzz/h, for the isotope's tabulated quadrupole moment Q (Stone, IAEA, INDC(NDS)-0833, 2021). A site's number counts its element's sites in the structure's order."], "caution": "Some of these results are doubtful; see the notes after them.", "values": {"sites": {"Sc": {"Vzz_1e21_V_per_m2": 0.22, "asymmetry": 0.0, "Vzz_axis": "along c (towards a neighbouring Rh)", "isotope": "45Sc", "quadrupole_coupling_size_MHz": 1.16, "highest_NQR_line_MHz": 0.249}, "Mg": {"Vzz_1e21_V_per_m2": 0.06, "asymmetry": 0.0, "isotope": "25Mg", "quadrupole_coupling_size_MHz": 0.285, "highest_NQR_line_MHz": 0.085}, "Zr": {"Vzz_1e21_V_per_m2": 0.52, "asymmetry": 0.0, "isotope": "91Zr", "quadrupole_coupling_size_MHz": 2.19, "highest_NQR_line_MHz": 0.658}, "Rh1": {"Vzz_1e21_V_per_m2": -2.83, "asymmetry": 0.0}, "Rh2": {"Vzz_1e21_V_per_m2": 5.58, "asymmetry": 0.0}}}, "structure": {"cell": {"a": 4.535, "c": 22.109}, "sites": [["Sc", "6c", 0, 0, 0.2554], ["Mg", "3a", 0, 0, 0], ["Zr", "3b", 0, 0, 0.5], ["Rh", "6c", 0, 0, 0.1268], ["Rh", "6c", 0, 0, 0.3775]], "relaxed_in": "r²SCAN", "starting_structure": "a calculated one from the Alexandria database"}, "ground_state": {"method": "r²SCAN", "program": "dft", "energy_above_hull_meV_per_atom": 13, "magnetic_order": "none"}, "notes_on_the_results": {"notes": ["At Sc, a coarser mesh of k-points changes the gradient by 6%.", "At Mg, Zr, Rh1 and Rh2, a coarser mesh of k-points may change the gradient by up to a quarter, or by 0.04 × 10²¹ V/m² where it is small."]}, "run_times": {"this_property": ["r²SCAN single point with electric field gradients (8 atoms, 2,916 k-points): 12 s on 16 vCPUs (AMD EPYC).", "r²SCAN single point with electric field gradients (8 atoms, 1,372 k-points): 21 s on 4 vCPUs (AMD EPYC).", "Together these used 4.6 vCPU-minutes."]}}